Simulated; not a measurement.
{"reaction": "Si(nPr)(OMe)3 → Si(OMe)3 + nPr", "what": "Loss of nPr from trimethoxy(propyl)silane as a radical, in the gas", "ligands": {"nPr": "propyl", "OMe": "methoxo"}, "about": "Each species is calculated as one uncharged molecule in vacuum, in its lowest form found, whatever its form in a real solid, liquid or vapour. Molecules are chosen to fill series, and some have never been made.", "series": ["Loss of nPr from M(nPr)(OMe)3 as a radical, in the gas", "Loss of X from Si(OMe)3X as a radical, in the gas", "Loss of nPr from Si(nPr)Z3 as a radical, in the gas"], "method": {"program": "The DFT code, in Gaussian basis sets, with all electrons and scalar relativity (X2C).", "structures": "Shapes, conformers and spins were searched with the learned potential OrbMol-v2. The lowest few of each spin were then relaxed in PBE0-D3(BJ), which also gave the harmonic vibrations. That used x2c-TZVPPall on C and H, and the energies' basis on other atoms.", "energies": "Single points on those structures, each with a search for lower electronic states, in x2c-TZVPPall (quadruple zeta from K on) with added diffuse functions, and with no counterpoise correction. Open shells are unrestricted, and so is a singlet where that lowers it. Each species has the spin that is lowest in ωB97M-V, which is the main method. ωB97M(2) is a double hybrid.", "CCSD(T)": "On restricted Hartree–Fock orbitals, in x2c-TZVPPall, plus MP2's change on going to x2c-QZVPPall with added diffuse functions. Hf to Hg instead have cc-pwCVTZ-PP and cc-pwCVQZ-PP, with core potentials. The valence is correlated, with any shells just under it, and the rest is frozen. It isn't extrapolated to a complete basis.", "thermal_terms": "An ideal gas at 1 bar, of rigid rotors with PBE0-D3(BJ)'s unscaled harmonic vibrations. The entropy of modes under about 100 cm⁻¹ is damped by Grimme's formula. Only one conformer counts, so entropies and free energies of floppy molecules are rough. All the methods share these terms, and the spin–orbit shift.", "charges_and_bond_orders": "Intrinsic charges and spin populations come from the DFT code's own form of intrinsic atomic orbitals, and bond orders are Wiberg–Mayer indices in similar orbitals.", "spin_orbit_coupling": "Only degenerate radicals' first-order lowering is counted, from their PBE0 orbitals, or for a free atom from the DFT code's built-in PBE atom."}, "check_against_measurements": "On 36 measured main-group bond enthalpies (nearly all to H, halogens or alkyls, and none of them to Ga or In), ωB97M-V is off by a mean of 10 kJ/mol (3.1%), and passes the marks that were set beforehand. Its changes between like molecules are 18% off, and 40 of the 40 clear ones have the right sign. The other methods' mean errors are PBE0-D3(BJ) 4.7% on 39, r²SCAN-D4 5.4% on 39, ωB97M(2) 3.3%, CCSD(T) 3.3% on 38. Cases that the two ωB97M functionals were probably fitted to don't count for those.", "check_of_the_search": "Of 139 random reactions that were searched again, with 2.5 times the effort and other random starts, 0 of 263 species and 2 of 32 saddles came out over 4 kJ/mol lower. The largest fall in a barrier was 41 kJ/mol (13%). The reaction enthalpies moved by a mean of 0.1 kJ/mol (0.04%). That leaves out 1 whose repeat hadn't ended.", "products_less_reactants": {"enthalpy_at_298_K_kJ_per_mol": {"ωB97M-V": 399.7, "PBE0-D3(BJ)": 374.0, "r²SCAN-D4": 355.4, "ωB97M(2)": 396.9, "CCSD(T)": 392.6}, "agreement": "The 5 values agree on its sign. They span 44 kJ/mol, or 11% of ωB97M-V's.", "its_parts_kJ_per_mol": {"ωB97M-V electronic energy": 414.2, "spin–orbit shift": 0.0, "PBE0-D3(BJ) zero-point energy": -17.9, "heating to 298 K": 3.5}, "PBE0-D3(BJ)_entropy_at_298_K_J_per_mol_K": 197, "ωB97M-V_Gibbs_energy_at_1_bar_kJ_per_mol": {"298 K": 341, "500 K": 299, "700 K": 258}, "D3(BJ)_dispersion's_part_of_PBE0's_value_kJ_per_mol": 15.2}, "the_broken_bond_in_PBE0-D3(BJ)": {"ligand": "nPr", "distances_Å": {"Si–C": 1.853}, "bond_order": 0.82, "relaxed_force_constant_N_per_m": 302, "ligand's_intrinsic_charge_e": -0.31, "ligand's_Bader_charge_e": -0.69, "electronic_energy_to_part_the_unrelaxed_fragments_kJ_per_mol": 428, "their_relaxation_afterwards_kJ_per_mol": {"the rest": -4, "the ligand": -37}}, "ceilings_on_the_rate": {"method": "A rough ceiling, as no path was searched: the equilibrium constant, times the rate at which the two products would rejoin if every collision of hard spheres 5 Å across did so, and at most kT/h. A barrier to rejoining, a change of spin or the need to line up makes the real rate lower, perhaps by powers of ten. It's the forward rate alone, in the high-pressure limit, so a small molecule at a reactor's pressure can be far slower, and a surface far faster. The rates aren't checked against measurements, and an error of 10 kJ/mol changes one 8-fold at 300 °C. The methods share their entropies, whose error can be tenfold too, and isn't in the spread.", "200 °C": {"log10_of_the_rate_per_s": {"ωB97M-V": -23.8, "PBE0-D3(BJ)": -21.0, "r²SCAN-D4": -18.9, "ωB97M(2)": -23.5, "CCSD(T)": -23.0}, "spread_across_methods_in_powers_of_ten": 4.9, "in_ωB97M-V": {"set_by": "the products' parting", "ΔH_kJ_per_mol": 400, "log10_of_the_prefactor_of_exp(−ΔH/RT)_per_s": 20.3}}, "300 °C": {"log10_of_the_rate_per_s": {"ωB97M-V": -16.1, "PBE0-D3(BJ)": -13.8, "r²SCAN-D4": -12.1, "ωB97M(2)": -15.8, "CCSD(T)": -15.5}, "spread_across_methods_in_powers_of_ten": 4.0, "in_ωB97M-V": {"set_by": "the products' parting", "ΔH_kJ_per_mol": 399, "log10_of_the_prefactor_of_exp(−ΔH/RT)_per_s": 20.3}}, "400 °C": {"log10_of_the_rate_per_s": {"ωB97M-V": -10.7, "PBE0-D3(BJ)": -8.7, "r²SCAN-D4": -7.2, "ωB97M(2)": -10.5, "CCSD(T)": -10.1}, "spread_across_methods_in_powers_of_ten": 3.4, "in_ωB97M-V": {"set_by": "the products' parting", "ΔH_kJ_per_mol": 398, "log10_of_the_prefactor_of_exp(−ΔH/RT)_per_s": 20.2}}}, "species": [{"species": "Si(nPr)(OMe)3", "name": "trimethoxy(propyl)silane", "formula": "C6H16O3Si", "spin": "singlet", "starts_relaxed": {"by the learned potential": 40, "by DFT, until clearly higher": 3}, "in_PBE0-D3(BJ)": {"bonds_to_the_centre": [{"ligand": "nPr", "count": 1, "distances_Å": {"Si–C": 1.853}, "bond_order": 0.82, "relaxed_force_constant_N_per_m": 302, "ligand's_intrinsic_charge_e": -0.31}, {"ligand": "OMe", "count": 2, "distances_Å": {"Si–O": 1.631}, "bond_order": 0.78, "relaxed_force_constant_N_per_m": 480, "ligand's_intrinsic_charge_e": -0.46}, {"ligand": "OMe", "count": 1, "distances_Å": {"Si–O": 1.642}, "bond_order": 0.75, "relaxed_force_constant_N_per_m": 454, "ligand's_intrinsic_charge_e": -0.47}], "angles_degrees": {"C–Si–O": [107, 112, 113], "O–Si–O": [105, 108, 112]}, "centre's_charge_e": {"intrinsic": 1.69, "Bader": 3.17}, "dipole_moment_D": 0.99, "highest_filled_level_eV": -7.83, "orbital_gap_eV": 7.65, "zero_point_energy_kJ_per_mol": 585.2, "entropy_at_298_K_J_per_mol_K": 517, "strongest_harmonic_infrared_bands_[cm⁻¹,km/mol]": [[839, 123], [1147, 555], [1216, 248], [3017, 122], [3116, 145]], "atoms_Å": "Si 0.000 0.000 0.000; C 4.178 0.383 -0.481; C 2.714 0.771 -0.366; C 1.799 -0.428 -0.126; H 4.525 -0.109 0.431; H 4.814 1.254 -0.653; H 4.335 -0.314 -1.309; H 2.585 1.490 0.448; H 2.400 1.292 -1.276; H 1.918 -1.161 -0.934; H 2.101 -0.948 0.791; C -1.366 1.687 1.576; O -0.157 1.042 1.245; H -1.203 2.275 2.479; H -2.166 0.965 1.768; H -1.687 2.355 0.772; C -0.850 0.081 -2.552; O -0.588 0.735 -1.334; H -1.517 -0.774 -2.410; H -1.328 0.792 -3.227; H 0.074 -0.271 -3.024; C -0.758 -2.255 1.255; O -0.931 -1.337 0.202; H 0.168 -2.827 1.139; H -1.596 -2.953 1.243; H -0.737 -1.755 2.229"}}, {"species": "Si(OMe)3", "name": "trimethoxosilicon", "formula": "C3H9O3Si", "spin": "doublet", "⟨S²⟩_in_ωB97M-V": 0.751, "starts_relaxed": {"by the learned potential": 32, "by DFT, until clearly higher": 2}, "in_PBE0-D3(BJ)": {"bonds_to_the_centre": [{"ligand": "OMe", "count": 3, "distances_Å": {"Si–O": 1.635}, "bond_order": 0.82, "relaxed_force_constant_N_per_m": 456, "ligand's_intrinsic_charge_e": -0.45}], "angles_degrees": {"O–Si–O": [108]}, "centre's_charge_e": {"intrinsic": 1.34, "Bader": 2.45}, "centre's_intrinsic_spin_population": 0.73, "dipole_moment_D": 0.55, "highest_filled_level_eV": -5.62, "orbital_gap_eV": 3.81, "zero_point_energy_kJ_per_mol": 335.6, "entropy_at_298_K_J_per_mol_K": 427, "strongest_harmonic_infrared_bands_[cm⁻¹,km/mol]": [[823, 181], [1141, 726], [1209, 246], [3029, 204], [3098, 80]], "atoms_Å": "Si 0.000 0.000 0.000; C 1.445 -1.307 1.879; O 1.193 -0.985 0.527; H 1.682 -0.411 2.458; H 2.299 -1.983 1.908; H 0.588 -1.808 2.337; C 0.248 -0.805 -2.572; O 0.193 0.224 -1.608; H 0.373 -0.341 -3.551; H 1.093 -1.473 -2.386; H -0.674 -1.394 -2.581; C -0.594 2.602 0.453; O 0.165 1.447 0.743; H -0.453 2.915 -0.584; H -1.661 2.433 0.629; H -0.255 3.400 1.113"}}, {"species": "nPr", "name": "propyl radical", "formula": "C3H7", "smiles": "[CH2]CC", "spin": "doublet", "⟨S²⟩_in_ωB97M-V": 0.753}], "run_times": ["search over shapes, conformers and spins, with the learned potential OrbMol-v2, 3 runs (10 to 26 atoms): 22 to 84 s each on 4 vCPUs (AMD EPYC).", "PBE0-D3(BJ) relaxations and vibrations, in the DFT code, 2 runs (16 to 26 atoms): 60 to 113 s each on 8 vCPUs (AMD EPYC).", "single points in four functionals, with PBE0's charges and bond orders, in the DFT code, 2 runs (16 to 26 atoms): 38 to 95 s each on 8 vCPUs (AMD EPYC).", "PBE0-D3(BJ) relaxations and vibrations, in the DFT code (10 atoms): 15 s on 4 vCPUs (AMD EPYC).", "single points in four functionals, with PBE0's charges and bond orders, in the DFT code (10 atoms): 35 s on 4 vCPUs (AMD EPYC).", "CCSD(T) in a triple-zeta basis, and MP2 in a quadruple-zeta one, in the DFT code (26 atoms): 24 s on one H200.", "CCSD(T) in a triple-zeta basis, and MP2 in a quadruple-zeta one, in the DFT code (16 atoms): 532 s on 16 vCPUs (AMD EPYC).", "CCSD(T) in a triple-zeta basis, and MP2 in a quadruple-zeta one, in the DFT code (10 atoms): 22 s on 8 vCPUs (AMD EPYC).", "PBE0-D3(BJ) single points of the two unrelaxed fragments, in the DFT code (16 atoms): 4 s on 8 vCPUs (AMD EPYC)."]}